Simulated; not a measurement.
{"fragment": "HI", "formula": "HI", "face": "Ru(0001)", "about": "Part of a network of reactions for the thermal atomic layer deposition of Ru on itself. The slab was cut from the crystal at rev-vdW-DF2's lattice (a = 2.711, c = 4.276 Å), and is 6.4 Å thick, with its lowest 50% of atoms held. In rev-vdW-DF2's tests of this slab with Cl, CO and an adatom, a finer k-mesh than the energies' moved an energy of adsorption by up to 0.01 eV (0.5%), a wider cell (where the site was the same) by 0.01 eV (0.6%), and more held layers by 0.07 eV (3.3%), where the percentages are of those energies' mean size.", "method": "Plane-wave PAW DFT. rev-vdW-DF2 made the structures and vibrations, from starts that learned potentials proposed, and r²SCAN+rVV10, optB88-vdW and RPBE are single points on those structures. optB88-vdW is close kin to rev-vdW-DF2, so their agreement shows little, and RPBE has no dispersion, so it binds large fragments too weakly. A star marks what is adsorbed. Each fragment is alone in its cell on a clean face, where a film that grows is crowded and rough. Energies are electronic, with no zero-point energy unless they say so. The slab is Ru64, with its lowest 32 atoms held, in a cell of 1.02 nm² by 22.5 Å, with a dipole correction. Its k-mesh is 2×2 shifted for structures and 3×3 shifted for energies, which are extrapolated from a Gaussian smearing of 0.2 eV. Each energy had a search for lower electronic states. rev-vdW-DF2's also tested for a magnet, and the other methods have spin only where it found one. Free molecules and solids were relaxed in rev-vdW-DF2 too, in cells and meshes of their own, and each method has one cutoff for them and the slab. Atoms count as bonded within 1.22 times the sum of their covalent radii plus 0.1 Å, and hollows of different stacking aren't told apart. Wavenumbers are with the slab held still, so by the reduced mass the stretch of a bond to one of its atoms is too low, by up to about half where that atom is much the lighter.", "search": "The learned potential PET-MAD relaxed 32 starts, which were made by docking it at random sites. It then tried 16 changes to the lowest. Another learned potential relaxed 48 more starts. DFT relaxed 3 of the proposed structures.", "known_errors": ["Against 9 binding energies of H, O and small molecules on Ru, Rh and Ir, derived from measurements, the mean absolute error was 0.33 eV (29% of the mean size) in rev-vdW-DF2, 0.49 (43%) in r²SCAN+rVV10, 0.33 (29%) in optB88-vdW and 0.29 (25%) in RPBE. In rev-vdW-DF2, all of them were too strong. RPBE's error is mostly that of NH₃ and two alkanes, which it binds too weakly or not at all. In rev-vdW-DF2, 7 differences between them of over 0.2 eV (0.61 on average) were 25% off, and 100% had the right sign. So rev-vdW-DF2 missed our pass mark (0.2 eV and 25%, with differences under 50% off and 85% right in sign). Trends between faces are barely tested. No measured case had a halogen, a precursor or a large ligand, or was on Mo or a compound.", "A random 75 early fragments were searched again, about three times as hard and from another seed. In rev-vdW-DF2 that found a state over 0.1 eV lower (3% of a mean formation energy) in 6 of them, by at most 0.8 eV. The larger ones among them had had about 50 to 65 starts on PET-MAD, where later ones have 112."], "first_starts_that_became_something_else_on_PET-MAD": {"H* + I*": 26}, "adsorption_energy_eV": {"reaction": "HI(g) → HI*", "rev-vdW-DF2": -0.78, "r²SCAN+rVV10": -0.9, "optB88-vdW": -0.77, "RPBE": -0.17, "range": "0.73 eV, 111% of their mean size (0.13 eV without RPBE)", "signs": "agree"}, "desorption": {"about": "Whole, by detailed balance with an ideal gas, assuming that every collision sticks with no barrier, on 15 sites a nm². It may react sooner. The adsorbate's atoms vibrate harmonically on a rigid slab, with imaginary modes and those under 50 cm⁻¹ raised to that, which understates the entropy of what is loosely bound.", "°C": [200, 300, 400], "rev-vdW-DF2_zero_point_change_on_adsorbing_eV": 0.02, "free_energy_of_adsorption_at_10_Pa_eV": {"rev-vdW-DF2": [0.27, 0.48, 0.69], "r²SCAN+rVV10": [0.15, 0.36, 0.57], "optB88-vdW": [0.28, 0.49, 0.7], "RPBE": [0.87, 1.08, 1.29]}, "log10_rate_constant_per_s": {"rev-vdW-DF2": [6.7, 8.0, 8.9], "r²SCAN+rVV10": [5.5, 7.0, 8.1], "optB88-vdW": [6.8, 8.1, 9.0], "RPBE": [13.2, 13.3, 13.5], "range": [7.7, 6.3, 5.4], "range_without_RPBE": [1.3, 1.1, 0.9]}}, "in_rev-vdW-DF2": {"bonded": "I to 1 Ru", "bonds_to_the_slab_Å": {"I1–Ru(s)": [2.68]}, "own_bonds_Å": {"I1–H2": 1.68}, "bader_charge_e": 0.11, "bader_charges_e": {"I1": 0.18, "H2": -0.07}, "work_function_eV": {"clean": 5.3, "with_it": 4.67}, "d_band_centre_of_the_bonded_atoms_when_clean_eV": -1.46, "largest_move_of_a_slab_atom_Å": 0.04, "wavenumbers_cm-1": "17 20 87 101 428 1884", "structure_Å": "I1 0.00 0.00 2.68; H2 1.28 -0.78 3.42; Ru(s) 0.40 -0.24 0.03"}, "doubts": ["Some of these results are doubtful; see the notes after them."], "notes_on_the_results": {"doubts": ["In DFT 2 of its 3 starts didn't stay whole, and the lowest of those became H* + I*, so this minimum may be a high and short-lived one, whose energy is no guide to how strongly the face binds it."]}, "run_times": ["a search for a fragment's poses with the learned potential PET-MAD (66 atoms): 152 s on 16 vCPUs (AMD EPYC).", "relaxations with a learned potential, and not DFT (66 atoms): 5 s on one shared H100.", "rev-vdW-DF2 relaxation of a slab, 4 runs (64 to 66 atoms): 29 to 385 s each on 16 vCPUs (AMD EPYC).", "rev-vdW-DF2 single point on a slab, with a search for lower electronic states, 3 runs (64 to 66 atoms): 16 to 329 s each on 16 vCPUs (AMD EPYC).", "r²SCAN+rVV10 single point on a slab, with a search for lower electronic states, 2 runs (64 to 66 atoms): 130 to 161 s each on 16 vCPUs (AMD EPYC).", "optB88-vdW single point on a slab, with a search for lower electronic states, 2 runs (64 to 66 atoms): 32 to 58 s each on 16 vCPUs (AMD EPYC).", "RPBE single point on a slab, with a search for lower electronic states, 2 runs (64 to 66 atoms): 24 to 45 s each on 16 vCPUs (AMD EPYC).", "rev-vdW-DF2 force constants of an adsorbate by finite differences in the DFT code (66 atoms): 164 s on 16 vCPUs (AMD EPYC)."]}